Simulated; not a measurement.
{"material": "amorphous Si₄₆N₃₄C₂₀ at 2.993 g/cm³", "nominal_atomic_percent": {"C": 20.0, "N": 34.0, "Si": 46.0}, "how_its_cells_were_made": "Learned potentials (NEPs) cooled 6 melts of about 100 atoms (starting temperature 4200 to 4600 K) at 9.2 to 40 K/ps, at the stated density. Of several coolings of each, the amorphous one of lowest energy was annealed by the learned potential PET-MAD. The amorphous ones were 1 from NEP89 and 4 from the NEP fitted to PBEsol. VASP, in r²SCAN+rVV10 without spin, then relaxed each glass's atoms at 0 K. Springs hindered gas molecules from forming while it was hot. The density is an input. So fast a quench leaves far more dangling bonds than a real film has, and the composition may really crystallise or unmix.", "remarks": ["Some of these results are doubtful; see the notes after them."], "cell": "Number 5 of 5. One cell's values scatter about the glass's.", "atoms_in_the_cell": {"C": 20, "N": 34, "Si": 46}, "structure": {"method": "A learned potential's quench, last relaxed in r²SCAN+rVV10 by our DFT code.", "cubic_cell_side_angstrom": 10.367, "positions_angstrom": {"C": [[6.65, 2.1, 5.76], [3.61, 3.76, 2.84], [3.22, 9.56, 1.94], [2.0, 1.48, 4.33], [8.28, 0.88, 2.86], [6.62, 3.07, 2.75], [10.3, 6.08, 3.16], [2.53, 5.48, 8.05], [9.7, 1.92, 5.55], [2.4, 7.34, 9.86], [2.76, 2.71, 8.78], [0.71, 8.63, 1.54], [7.67, 7.11, 4.97], [1.4, 4.54, 0.69], [6.38, 0.03, 8.67], [4.7, 1.96, 0.49], [6.1, 9.8, 0.89], [9.67, 9.5, 5.67], [4.31, 1.08, 6.77], [3.39, 10.02, 9.33]], "N": [[4.92, 7.38, 6.03], [9.03, 0.54, 8.06], [8.91, 4.01, 1.49], [2.76, 6.54, 2.17], [4.13, 4.95, 10.34], [7.17, 5.33, 9.76], [8.03, 7.94, 8.57], [2.85, 6.11, 4.84], [8.26, 3.3, 7.79], [0.01, 2.39, 9.54], [7.67, 2.06, 0.01], [8.35, 8.39, 2.5], [10.34, 5.93, 8.59], [9.13, 6.61, 0.6], [5.69, 8.49, 3.43], [1.67, 0.56, 6.97], [2.01, 1.8, 1.17], [3.79, 3.73, 6.01], [5.16, 0.95, 3.22], [7.15, 5.89, 2.45], [0.72, 3.42, 3.29], [5.62, 5.1, 4.65], [1.09, 4.03, 6.35], [6.64, 5.7, 7.38], [8.88, 9.81, 0.11], [3.63, 9.3, 5.2], [1.44, 8.21, 4.17], [10.33, 6.57, 5.93], [5.5, 3.35, 8.28], [0.94, 0.51, 3.74], [1.9, 8.13, 6.95], [5.2, 7.47, 9.15], [8.31, 4.41, 4.87], [6.6, 9.59, 5.84]], "Si": [[8.89, 2.13, 9.0], [6.74, 6.75, 8.75], [6.23, 1.08, 10.26], [3.09, 4.97, 1.43], [8.06, 2.52, 1.68], [6.18, 6.23, 5.84], [9.73, 7.45, 2.0], [8.27, 3.01, 6.04], [0.84, 5.65, 7.09], [5.02, 9.75, 2.42], [0.08, 4.52, 2.11], [0.77, 2.92, 5.0], [5.19, 9.22, 9.55], [6.93, 4.6, 3.64], [1.41, 2.83, 10.19], [3.92, 4.71, 4.57], [2.96, 0.5, 5.63], [9.19, 5.94, 4.75], [3.79, 6.33, 9.22], [9.48, 7.2, 9.38], [2.57, 3.85, 7.27], [7.09, 7.48, 3.21], [8.05, 8.72, 5.72], [0.6, 8.18, 5.72], [3.2, 0.63, 0.64], [1.39, 5.72, 9.59], [7.98, 5.4, 0.94], [1.57, 9.49, 2.95], [2.45, 7.95, 1.2], [5.07, 2.76, 6.62], [4.32, 3.32, 9.59], [4.95, 2.51, 2.28], [3.01, 1.01, 8.09], [7.93, 9.78, 1.56], [9.62, 0.62, 4.21], [3.21, 7.64, 5.78], [10.23, 0.6, 6.8], [1.74, 6.59, 3.59], [2.03, 8.79, 8.71], [8.09, 9.71, 8.92], [5.25, 8.78, 5.08], [0.13, 9.12, 10.18], [6.1, 0.54, 6.87], [6.67, 1.57, 3.87], [6.97, 4.29, 8.36], [2.14, 2.54, 2.79]]}}, "density": {"method": "It's an input.", "g_per_cm3": 2.99}, "pressure": {"method": "The static pressure at that density, in r²SCAN+rVV10 by our DFT code.", "known_error": "It was within 1.5 GPa of VASP's in 19 films. It depends on the quench, and isn't a prediction of a deposited film's stress.", "gpa": -5.6}, "thermal_conductivity": {"method": "Calculated by the harmonic theory of Allen and Feldman, in r²SCAN+rVV10 without spin, by our plane-wave PAW DFT code. That relaxed the cell's atoms again at its volume, to 0.003 eV/Å, and found its force constants by perturbation theory, at 500 eV and the k-point (¼, ¼, ¼). They were interpolated to 4×4×4 wavevectors, with the long-ranged forces of the Born charges. A mode's diffusivity sums its couplings to the others by the heat flux, and we gave that sum's delta function a Gaussian's standard deviation of 1.8 meV, which is four spacings of the lower half of the modes. The modes have Bose–Einstein statistics, and the structure is frozen at every temperature. Anharmonicity, the long free paths of sound waves, any electrons' heat and a film's interfaces are left out.", "known_error": "It failed its check, and can read far too low. For 17 films of silicon nitride, silicon and carbon at room temperature, it gave a median 0.7 of the measured value, and 0.4 to 1.0 for eight in ten. It told them apart no better than one constant does. Hydrogenated silicon came out at a third of the measured value, and a bulk diamond-like carbon at under a tenth. Three carbon films read 0.8 to 1.5 at room temperature, and 0.4 to 0.9 at 100 K.", "cautions": ["Some of these results are doubtful; see the notes after them."], "at_300_k_w_per_m_k": 1.54, "along_x_y_and_z_at_300_k_w_per_m_k": [1.51, 1.59, 1.53], "by_temperature_w_per_m_k": {"100 K": 0.546, "150 K": 0.91, "200 K": 1.19, "250 K": 1.39, "300 K": 1.54, "400 K": 1.74, "500 K": 1.85, "600 K": 1.92}, "notes_on_the_results": {"cautions": ["In this cell, halving or doubling the Gaussian changes the value at 300 K by 11%.", "In this cell, halving or doubling the Gaussian changes the value at 100 K by 25%."]}}, "dielectric_response": {"method": "Perturbation theory in r²SCAN+rVV10 by our DFT code, on a shifted 2×2×2 mesh, with the ions' part from the harmonic modes at Γ. One soft mode can dominate that part in a cell.", "known_error": "These weren't checked against measurements, and defect levels in a quenched cell's gap can inflate them. In 16 cells the electronic constant was a median 7% above that of a method in VASP, and the static one 11%.", "electronic_dielectric_constant": 5.44, "static_dielectric_constant": 9.98, "mean_born_charges_e": {"C": -2.42, "N": -2.75, "Si": 3.09}}, "notes_on_the_results": {"remarks": ["1 of the 6 melts ended with crystallites or stacked layers, and is left out."]}, "run_times": ["r²SCAN+rVV10 relaxation, perturbation theory with a field and Allen–Feldman sums in our DFT code (100 atoms): 499 s on 16 vCPUs (AMD EPYC)."]}